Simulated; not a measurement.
{"formula": "ZnGeAs2", "space_group": "I-42d", "property": "the elastic constants, and the bulk, shear and Young's moduli", "method": {"name": "small strains, starting from the crystal as relaxed in MS2", "program": "VASP 6.6.1", "run_in": "MS2", "as_run": ["VASP strained the relaxed crystal, in MS2."], "in_general": "The cell is strained slightly along each independent direction, its atoms are relaxed, and the elastic constants are read from the stresses, in the ground state's own method and magnetic order. The moduli are Hill's means for a dense polycrystal at 0 K. They say how a perfect crystal gives at first, and nothing of when it yields or breaks. Our DFT code, VASP or ABINIT gives the forces and stresses, and our own scripts fit the constants to them. Outside our DFT code they also relax the atoms, and they correct VASP's stress for its cutoff."}, "notes": ["VASP strained the relaxed crystal, in MS2."], "values": {"bulk_modulus_in_GPa": 71, "shear_modulus_in_GPa": 44, "Young's_modulus_in_GPa": 110}, "structure": {"cell": {"a": 5.637, "c": 11.127}, "sites": [["Zn", "4a", 0, 0, 0], ["Ge", "4b", 0, 0, 0.5], ["As", "8d", 0.2515, 0.25, 0.125]], "relaxed_in": "MS2", "starting_structure": "a measured one from the Crystallography Open Database"}, "notes_on_the_results": {"notes": ["Elastic constants in GPa (atoms relaxed under strains of about 1%, x along a and y in the plane of a and b): C₁₁ = 112, C₁₂ = 50.2, C₁₃ = 51.5, C₃₃ = 110, C₄₄ = 57.6, C₆₆ = 56.6.", "A polycrystal, by Hill's mean: bulk modulus 71.1 GPa, shear modulus 44.2 GPa, Young's modulus 110 GPa, Poisson's ratio 0.24."]}, "run_times": {"this_calculation": ["The learned potential PET-OMat, finite-difference Hessian to precondition DFT's relaxation, 4 runs (8 atoms): 10 to 11 s each on 4 vCPUs (AMD EPYC), summing to 41 s.", "VASP, MS2 relaxation in a fixed cell for the elastic constants, 4 runs (8 atoms, 288 k-points): from 6.5 min (3 steps) to 17 min (4 steps) on 16 vCPUs, summing to 40 min.", "Together these used 11 vCPU-hours."]}}